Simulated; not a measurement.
{"formula": "HfNb4Sb4", "space_group": "I4/m", "property": "electric field gradients and quadrupole couplings", "method": {"name": "r²SCAN", "program": "dft", "known_error": "In our tests on 74 crystals, 83 quadrupole couplings of various elements lay typically 10% from the measured ones, and within 25% four times in five, though small ones can be far off."}, "notes": ["The gradients are for atoms at rest. Vzz is the tensor's principal value of largest size. A coupling is the size of eQVzz/h, for the isotope's tabulated quadrupole moment Q (Stone, IAEA, INDC(NDS)-0833, 2021).", "Spin–orbit coupling is left out, which can move the gradients at and beside Hf and Sb. In our tests it moved some heavy elements' by next to nothing, and Bi's in Bi₂Se₃ by over half."], "caution": "Some of these results are doubtful; see the notes after them.", "values": {"sites": {"Hf": {"Vzz_1e21_V_per_m2": -16.4, "asymmetry": 0.0, "isotope": "177Hf", "quadrupole_coupling_size_MHz": 1335, "highest_NQR_line_MHz": 286}, "Nb": {"Vzz_1e21_V_per_m2": -4.47, "asymmetry": 0.42, "isotope": "93Nb", "quadrupole_coupling_size_MHz": 34.6, "highest_NQR_line_MHz": 5.68}, "Sb": {"Vzz_1e21_V_per_m2": -14.1, "asymmetry": 0.07, "Vzz_axis": "at right angles to c (towards a neighbouring Nb)", "isotope": "121Sb", "quadrupole_coupling_size_MHz": 186, "highest_NQR_line_MHz": 55.6}}}, "structure": {"cell": {"a": 10.485, "c": 3.577}, "sites": [["Hf", "2a", 0, 0, 0], ["Nb", "8h", 0.3064, 0.3655, 0], ["Sb", "8h", 0.0505, 0.2899, 0]], "relaxed_in": "r²SCAN", "starting_structure": "a calculated one, made by putting other elements into a structure from the Materials Project or the Crystallography Open Database and relaxing it with the learned potential PET-OMat"}, "ground_state": {"method": "r²SCAN", "program": "dft", "energy_above_hull_meV_per_atom": 52, "magnetic_order": "none"}, "notes_on_the_results": {"notes": ["Among the atoms of Sb, Vzz lies along 2 different directions.", "By Löwdin's projections, Sb's p orbital along the axis of Vzz holds 1.21 electrons, and the two across it 1.10 each on average. These counts move charge from anions to cations, so they compare only between sites with like neighbours, and to about 0.03 electron. In our tests an imbalance of under 0.2 electron followed the gradient poorly.", "At Hf and Nb, a coarser mesh of k-points may change the gradient by up to a quarter, or by 0.04 × 10²¹ V/m² where it is small."]}, "run_times": {"this_property": ["r²SCAN single point with electric field gradients, 2 runs (9 atoms): 14 s (1,029 k-points) and 21 s (2,187 k-points) on 16 vCPUs (AMD EPYC).", "r²SCAN single point (9 atoms, 648 k-points): 15 s on 16 vCPUs (AMD EPYC).", "Together these used 13 vCPU-minutes."]}}